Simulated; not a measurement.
{"formula": "KVSe2", "space_group": "R-3m", "property": "orbital make-up of the electronic states", "method": {"name": "r²SCAN, with Löwdin's projections of the states", "program": "our DFT code", "known_error": "In our tests on 61 crystals, our DFT code and VASP agreed within 0.05 eV on a centre and 1 point on a share nine times in ten, but another choice of orbitals often changes a share by 10 to 60% of itself, and typically moves a centre by 0.1 eV, or by 0.3 for an early metal's d and 0.7 for a metal's p."}, "notes": ["Our DFT code projects the states on free atoms' orbitals, made orthogonal by Löwdin's method, and our own script averages over energy, so counts and shares are approximate.", "A shell's centre is the mean energy of the middle 80% of its filled states, over all its element's atoms, and its marks are the means around their 10% and 90% points. Its count includes its share of the bonds, so a formally empty shell has one too.", "Energies are from the valence-band top, and states are counted down to −17 eV. A shell may have gaps between its marks, so its centre is a mean and needn't be a level. Weight in a distant band can pull a mark far out, and the centre too.", "The shares of the highest filled and the lowest empty state are means over any states that are degenerate with them. Those within 0.3 eV can differ, since a flatter band nearby can outweigh that state.", "The rest of the states lies in shells that aren't named, such as most elements' outer s, or in no orbital, as between the atoms. Most metals' empty p shells aren't projected on, so their neighbours' counts and shares take in part of that weight.", "These states are calculated without spin–orbit coupling, which would split Se 4p.", "The remaining notes are on the crystal's structure and ground state.", "r²SCAN can choose the wrong magnetic order, or give one to a crystal that really has none."], "caution": "The crystal's structure or ground state is in some doubt; see the notes after the results.", "structure": {"cell": {"a": 3.865, "c": 22.21}, "sites": [["K", "3a", 0, 0, 0], ["V", "3b", 0, 0, 0.5], ["Se", "6c", 0, 0, 0.2283]], "relaxed_in": "r²SCAN", "starting_structure": "a calculated one from the Alexandria database"}, "values": {"filled_shells": {"K 3p": {"electrons_per_atom": 6.0, "centre_eV": -14.3, "lower_mark_eV": -14.5, "upper_mark_eV": -14.0}, "V 3d": {"electrons_per_atom": 3.6, "centre_eV": -1.66, "lower_mark_eV": -4.0, "upper_mark_eV": -0.2}, "Se 4p": {"electrons_per_atom": 4.9, "centre_eV": -2.59, "lower_mark_eV": -4.1, "upper_mark_eV": -1.0}}, "shares_within_0.3_eV_of_the_valence_band_top_percent": {"V 3d": 62, "Se 4p": 37, "the rest": 1}, "shares_within_0.3_eV_of_the_conduction_band_bottom_percent": {"V 3d": 94, "Se 4p": 4, "the rest": 2}, "shares_of_the_highest_filled_state_percent": {"V 3d": 50, "Se 4p": 49, "the rest": 2}, "shares_of_the_lowest_empty_state_percent": {"V 3d": 97, "Se 4p": 1, "the rest": 2}, "other_spins_edge_below_the_valence_band_top_eV": 0.31, "other_spins_edge_above_the_conduction_band_bottom_eV": 1.0, "top_and_bottom_have_opposite_spins": false}, "ground_state": {"method": "r²SCAN", "program": "our DFT code", "energy_above_hull_meV_per_atom": 32, "magnetic_order": "ferromagnetic", "kind_of_order_is_decided_in_this_method": false}, "notes_on_the_results": {"notes": ["The highest energy at which K 3p holds most of the states is −14.10 eV, and the next band begins 0.40 eV above that.", "The remaining notes are on the crystal's structure and ground state.", "Learned potentials relaxed some other structures of this formula and put them higher, and DFT didn't calculate them, so one may still be lower.", "The magnetic order is undecided, since the lowest states are too close to rank with confidence.", "The gap depends on the order: in r²SCAN and on the same k-points, another state, with opposed spins and no net moment, has a gap that is 0.05 eV wider.", "Calculated moments can open a gap as narrow as this crystal's in one that is really a metal, as r²SCAN's do in TaSe₂, though a real gap may also be wider."]}, "run_times": {"this_property": ["Our DFT code, r²SCAN single point with density of states (4 atoms, 9×9×9 k-mesh, 17×17×17 k-mesh for the density of states, spin-polarised): 61 s on 16 vCPUs (Intel Xeon)."]}}